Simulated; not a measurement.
{"compound": "Ga(acac)(Me)2", "formula": "C7H13GaO2", "g_per_mol": 198.9, "ligands_with_charges_guessed_from_their_bond_lengths": {"acac": "CC(=O)C=C(C)[O-], bound by 2 O in the start", "Me": "[CH3-], bound by 1 C in the start"}, "crystal": "This packing is hypothetical. The start is the measured structure of In(acac)(Me)2 (at 293 K, Park et al., 2001, doi:10.1039/b102212l; COD 7204140), with its In replaced by Ga. A real crystal of the compound, if there is one, may pack or join in another way, which would probably make it less volatile. As it's used here, it's in P-1 and is made of molecules, with 2 C7H13GaO2 in a primitive cell.", "method": "Plane-wave PAW DFT in VASP 6.6.1, at 520 eV, without spin–orbit coupling. rev-vdW-DF2 relaxed the crystal, with its cell and in its starting symmetry unless a mode at Γ proved clearly unstable, and the free molecule. r²SCAN-D4, r²SCAN+rVV10 and, in all but the dearest crystals, PBE0-D4 are single points on those structures. The compound is taken to stay this crystal and to evaporate whole: melting, other crystal forms, the loss of a ligand and decomposition weren't calculated, so a value doesn't show that it can be sublimed. Each molecule is in a cube that keeps it over 9 Å from its images, with a dipole correction. The crystal's k-mesh is 2×2×2 for its energies, in a primitive cell of 7.7×8.3×8.3 Å. PBE0's exact exchange is cut off at 7 Å in both phases. No larger or smaller molecule was tried in the vapour. Every method shares rev-vdW-DF2's harmonic vibrations. The crystal has no thermal expansion or disorder, which overstates the entropy of sublimation and the pressure. The gas is ideal, with one conformer and any mirror image. Above its melting point the real pressure is the liquid's, which is lower. The vibrations come from finite differences, of 0.007 Å in the gas and 0.015 Å in the crystal, in a cell of 184 atoms at one k-point, with Phonopy and no dipole–dipole correction. Imaginary modes count as real, and none as under 8 cm⁻¹. By our own approximation, each group that can turn has a weak further spring, so that its entropy tends to a free rotor's and doesn't grow without limit.", "known_errors": ["In a check against measurements, rev-vdW-DF2 met our marks for enthalpies and temperatures, but missed our mark for changes between like compounds. They're mostly halides, carbonyls, cyclopentadienyls and β-diketonates, with no amide or alkoxide. Some vibrations, single points and gases' shapes were redone after its first scores.", "On 69 measured crystals the enthalpy's mean error was 13% in rev-vdW-DF2, 13% in r²SCAN-D4, 19% in r²SCAN+rVV10 and 11% in PBE0-D4, with biases of +8%, +3%, +17% and +3%. Part of that is the measurements', as two of one compound differ by 13% on average, in the 39 that have several. In rev-vdW-DF2 the change between 92 like pairs was off by 14 kJ/mol (81% of its mean size), with the right sign in 40 of the 53 changes of 10 kJ/mol or more.", "On 29, the kelvins at which a measured pressure is reached were off by 8%, 12%, 8% and 12%, in that order of methods, and the pressures by a mean 1.0, 1.6, 1.0 and 1.7 powers of ten. For the 16 metal-organics, hypothetical packings included, log10 of the calculated pressure over the measured one averaged +1.2, +1.9, +0.1 and +2.4, and 9 M(acac)3's entropies of sublimation were 12 to 20% too high, which r²SCAN+rVV10's high enthalpies offset.", "Hypothetical packings were off by 24% in 25 enthalpies and 15% in 6 temperatures, in rev-vdW-DF2. The worst temperature, ZrBr4's, was off by -44%.", "A second DFT program, our DFT code, repeated 44 early crystals' static energies on the same structures. It differed by a mean 1.5% in r²SCAN+rVV10, but was always lower in rev-vdW-DF2: by 4 to 7% for compounds with carbon, and by up to 18% for halides.", "In small crystals, 680 eV (six tested) or finer grids (five) moved the static energies by 0.6% at most. Another 3 Å on the least vacuum and the mesh's least repeat (eleven) moved them by up to 0.3%, or 2% in SbI3. A larger cell for the vibrations moved six crystals' entropies by up to 1.6%, and their lowest optical modes by up to 7%, but in 39 whose first cell had forces of over 0.04 eV/Å it moved the entropy by up to 6%, and in 17 of those a low mode by 10 to 58%. ", "For a random 30 early molecules of over 35 atoms, a longer search of the gas's shapes, from another seed, gained at most 0.6 kJ/mol (0.3% of the static energy). "], "spin": {"net_unpaired_electrons": "0", "about": "No other spin of the crystal's own molecule was calculated."}, "sublimation": [{"change": "Ga(acac)(Me)2, crystal → Ga(acac)(Me)2, gas", "static_energy_kJ_per_mol": {"rev-vdW-DF2": 79.0, "r²SCAN-D4": 78.7, "r²SCAN+rVV10": 85.3, "PBE0-D4": 79.0, "range": "6.6 kJ/mol, 8% of their mean size"}, "enthalpy_at_298_K_kJ_per_mol": {"rev-vdW-DF2": 73.5, "r²SCAN-D4": 73.2, "r²SCAN+rVV10": 79.7, "PBE0-D4": 73.4, "range": "6.5 kJ/mol, 9% of their mean size"}, "entropy_at_298_K_and_1_bar_J_per_mol_K": 214, "zero_point_change_kJ_per_mol": -4.4}], "vapour_pressure_over_the_crystal": {"°C": [-50, 0, 25, 50], "log10_Pa": {"r²SCAN-D4": [-1.0, 2.2], "r²SCAN+rVV10": [-2.5, 0.9, 2.2]}, "K_at_which_it_is_133_Pa_(1_Torr)": {"rev-vdW-DF2": 273, "r²SCAN-D4": 272, "r²SCAN+rVV10": 297, "PBE0-D4": 273, "range": "25 K, 9% of their mean size"}}, "parts_of_the_first_static_energy_kJ_per_mol": {"parting_the_rigid_molecules_in_rev-vdW-DF2": 81.8, "their_relaxing_in_the_gas_in_rev-vdW-DF2": -2.8, "the_D4_term_of_r²SCAN-D4": 47.4, "the_D4_term_of_PBE0-D4": 84.7}, "in_rev-vdW-DF2": {"mean_bonds_Å": {"relaxed_crystal": {"Ga–O": 1.994, "Ga–C": 1.965}, "gas": {"Ga–O": 1.979, "Ga–C": 1.961}}, "crystal": {"density_g_per_cm3": 1.517, "short_contacts_between_molecules_Å": {"C···H": 2.77, "H···H": 2.37, "C···C": 3.54, "Ga···O": 3.1}, "lowest_optical_modes_at_Γ_cm-1": "43 45 48 51 54 66 70 72 85 92 108 113", "space_group": "P-1", "hall_symbol": "-P 1", "cell_Å_and_degrees": [7.66, 8.301, 8.317, 98.216, 112.989, 109.509], "fractional_sites": "Ga 0.9787 0.7368 0.9453; O 0.9072 0.8942 0.7977; O 0.8637 0.5297 0.7198; C 0.7478 0.6776 0.5003; C 0.8157 0.8484 0.6201; C 0.7729 0.5296 0.5528; C 0.7833 0.9944 0.5418; C 0.6933 0.3564 0.4061; C 0.7756 0.6585 0.0387; C 0.2849 0.8234 0.0575; H 0.6695 0.6583 0.3532; H 0.6954 0.9468 0.3908; H 0.7008 0.0507 0.5991; H 0.9370 0.1063 0.5864; H 0.8270 0.3281 0.4142; H 0.6054 0.3601 0.2673; H 0.5924 0.2450 0.4322; H 0.8413 0.6143 0.1583; H 0.7391 0.7702 0.0803; H 0.6295 0.5443 0.9327; H 0.3614 0.9693 0.1289; H 0.3368 0.7535 0.1570; H 0.3343 0.7983 0.9523"}, "gas": {"Ga(acac)(Me)2": {"search": "The learned potential OrbMol-v2 relaxed 16 shaken starts, with any groups turned, and no other isomer tried. DFT relaxed the shape that it has in the crystal's start, and the potential's lowest. They ended within 0.3 kJ/mol.", "ligand_atoms_at_bonding_distance": "Ga has 2 C and 2 O", "dipole_D": 2.88, "symmetry_within_0.3_Å": {"symmetry_number": 2}, "lowest_modes_cm-1": "24 61 66 69 76 86 126 135 151 169 196 229", "structure_Å": "Ga -0.041 1.160 0.039; O 1.011 -0.129 -1.031; O -0.997 -0.270 1.018; C 0.075 -2.112 -0.071; C 0.927 -1.411 -0.943; C -0.822 -1.533 0.843; C 1.837 -2.172 -1.869; C -1.673 -2.418 1.714; C -1.352 1.947 -1.191; C 1.212 1.953 1.322; H 0.114 -3.200 -0.108; H 1.617 -1.884 -2.908; H 2.880 -1.880 -1.670; H 1.734 -3.258 -1.761; H -1.472 -2.186 2.771; H -1.494 -3.485 1.533; H -2.735 -2.189 1.533; H -0.860 2.617 -1.911; H -1.868 1.153 -1.751; H -2.105 2.529 -0.641; H 1.921 2.624 0.815; H 0.676 2.536 2.085; H 1.785 1.163 1.829"}}}, "run_times": ["r²SCAN single point on a molecule, to choose its spin, in VASP (23 atoms): 66 s on 16 vCPUs (AMD EPYC).", "rev-vdW-DF2 relaxation of a crystal and its cell in VASP (46 atoms): 450 s on 16 vCPUs (AMD EPYC).", "rev-vdW-DF2 force constants of a crystal by finite differences in VASP, 3 runs (184 atoms): 4,405 to 4,899 s each on 16 vCPUs (AMD EPYC, Intel Xeon).", "phonons and free energies from the force constants, in Phonopy (46 atoms): 3 s on 4 vCPUs (AMD EPYC).", "single points on a crystal, up to r²SCAN+rVV10, in VASP (46 atoms): 189 s on 16 vCPUs (AMD EPYC).", "single points on a crystal, up to PBE0, in VASP (46 atoms): 614 s on 16 vCPUs (AMD EPYC).", "rev-vdW-DF2 single point on a molecule in its crystal's shape, in VASP (23 atoms): 70 s on 16 vCPUs (Intel Xeon).", "a search of a molecule's shapes, with the learned potential OrbMol-v2 (23 atoms): 19 s on 8 vCPUs (Intel Xeon).", "rev-vdW-DF2 relaxation of a molecule in VASP, 2 runs (23 atoms): 266 to 448 s each on 16 vCPUs (AMD EPYC).", "rev-vdW-DF2 force constants of a molecule by finite differences in VASP (23 atoms): 2,435 s on 16 vCPUs (Intel Xeon).", "single points on a molecule, up to r²SCAN+rVV10, in VASP (23 atoms): 163 s on 16 vCPUs (Intel Xeon).", "single points on a molecule, up to PBE0, in VASP (23 atoms): 109 s on 16 vCPUs (AMD EPYC)."]}